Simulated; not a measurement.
{"formula": "Cr2F7", "space_group": "Imma", "property": "orbital make-up of the electronic states", "method": {"name": "r²SCAN+U (U = 1 eV on Cr), with Löwdin's projections of the states", "program": "our DFT code", "known_error": "In our tests on eleven compounds of Cr to Ni, VASP's U, which acts on other orbitals than our DFT code's, gave the d states 1 to 9 points more of the valence edge, in one made the lowest empty state another band's, and moved the d states' centre up by up to 0.4 eV and the anion's p down by up to 0.6 in the five where those were compared, while another choice of orbitals often changes a share by 10 to 60% of itself."}, "notes": ["Our DFT code projects the states on free atoms' orbitals, made orthogonal by Löwdin's method, and our own script averages over energy, so counts and shares are approximate.", "A shell's centre is the mean energy of the middle 80% of its filled states, over all its element's atoms, and its marks are the means around their 10% and 90% points. Its count includes its share of the bonds, so a formally empty shell has one too.", "What a shell has below the lowest energy that is counted, as in the 2s bands of N, O and F, is left out, so its count can be short.", "Energies are from the valence-band top, and states are counted down to −12 eV. A shell may have gaps between its marks, so its centre is a mean and needn't be a level. Weight in a distant band can pull a mark far out, and the centre too.", "The U lowers the filled states of the shell that it acts on and raises the empty ones, so these figures depend on its size.", "The shares of the highest filled and the lowest empty state are means over any states that are degenerate with them. Those within 0.3 eV can differ, since a flatter band nearby can outweigh that state.", "The rest of the states lies in shells that aren't named, such as most elements' outer s, or in no orbital, as between the atoms. Most metals' empty p shells aren't projected on, so their neighbours' counts and shares take in part of that weight.", "The remaining notes are on the crystal's structure and ground state.", "In our tests on five chlorides and bromides, the gap in r²SCAN with a U was up to 1.5 eV too narrow. We have tested no fluoride, whose gap may be several eV too narrow.", "r²SCAN+U can choose the wrong magnetic order, or give one to a crystal that really has none."], "caution": "The crystal's structure or ground state is in some doubt; see the notes after the results.", "values": {"filled_shells": {"Cr 3d": {"electrons_per_atom": 3.7, "centre_eV": -2.94, "lower_mark_eV": -5.7, "upper_mark_eV": -0.2}, "F 2p": {"electrons_per_atom": 5.5, "centre_eV": -3.66, "lower_mark_eV": -5.6, "upper_mark_eV": -2.0}}, "shares_within_0.3_eV_of_the_valence_band_top_percent": {"Cr 3d": 54, "F 2p": 42, "the rest": 4}, "shares_within_0.3_eV_of_the_conduction_band_bottom_percent": {"Cr 3d": 63, "F 2p": 32, "the rest": 4}, "shares_of_the_highest_filled_state_percent": {"Cr 3d": 52, "F 2p": 43, "the rest": 4}, "shares_of_the_lowest_empty_state_percent": {"Cr 3d": 64, "F 2p": 32, "the rest": 4}}, "structure": {"cell": {"a": 7.162, "b": 10.532, "c": 6.381}, "sites": [["Cr", "4a", 0, 0, 0], ["Cr", "4c", 0.25, 0.25, 0.25], ["F", "4e", 0, 0.25, 0.3508], ["F", "8h", 0, 0.0372, 0.7345], ["F", "16j", 0.1863, 0.1235, 0.047]], "relaxed_in": "r²SCAN+U (U = 1 eV on Cr)", "starting_structure": "a guess, made by putting other elements into another crystal's structure, and relaxing or resizing it with learned potentials"}, "ground_state": {"method": "r²SCAN+U", "program": "our DFT code", "energy_above_hull_meV_per_atom": 26, "magnetic_order": "antiferromagnetic"}, "notes_on_the_results": {"notes": ["The remaining notes are on the crystal's structure and ground state.", "Another structure of this formula, one built by analogy with a form of Mn₂F₇, in space group P2_1, lies 19 meV per atom below the crystal.", "The electrons with a U may settle in several states, and this is the lowest that a search found in this cell."]}, "run_times": {"this_property": ["Our DFT code, r²SCAN+U single point with density of states (36 atoms, 48 k-points, 432-point k-mesh for the density of states, spin-polarised): 8.6 min on 16 vCPUs (AMD EPYC)."]}}